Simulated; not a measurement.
{"formula": "MnAl2Te4", "space_group": "P-42m", "property": "refractive index and optical absorption", "method": {"name": "r²SCAN+rVV10 by independent particles, moved to HSE06's gap, without excitons, local fields, phonons or spin–orbit coupling", "program": "dft", "known_error": "We have no test on magnets, and in our tests on 54 other crystals with direct gaps over 1.2 eV, it missed the refractive index measured below the gap by 3% on average."}, "notes": ["In a magnet one shift for all transitions is crude, and those within an ion's own shell, which colour many such crystals, are missing. If p, d or f levels of Te form a band edge, spin–orbit coupling mixes them, which can brighten a weak or forbidden transition, though not one that parity forbids, and can shrink the spread between polarisations.", "Spin–orbit coupling, which is left out, narrows the band gap by an estimated 0.09 eV, and may move the onsets by as much.", "The onsets share the error of HSE06's gap. In our tests on eight chalcogenides of divalent manganese, HSE06 missed the measured gap by 0.3 eV on average, and was about 1 eV too narrow in the one oxide.", "The remaining notes are on the crystal's structure and ground state.", "Without a U, the gap in r²SCAN+rVV10 of a compound with moments on an open d shell can be several times too narrow.", "r²SCAN+rVV10 can choose the wrong magnetic order, or give one to a crystal that really has none."], "caution": "Some of these results are doubtful; see the notes after them.", "values": {"refractive_index_at_long_wavelengths": 2.62, "electronic_permittivity": 6.87, "refractive_index_at_589_nm": 2.88, "refractive_index_at_589_nm_by_polarisation": {"across c": 2.87, "along c": 2.91}, "birefringence_at_long_wavelengths": 0.034, "birefringence_at_589_nm": 0.04, "abbe_number": null, "onset_of_direct_absorption_at_1_per_μm_eV": 2.24, "onset_above_band_gap_eV": 0.37, "onset_of_direct_absorption_at_10_per_μm_eV": 3.29, "direct_absorption_at_589_nm_per_μm": 0.13, "efficiency_of_an_ideal_solar_cell_0.5_μm_thick_by_direct_absorption_percent": 13.9}, "structure": {"cell": {"a": 5.929, "c": 6.23}, "sites": [["Mn", "1a", 0, 0, 0], ["Al", "2f", 0.5, 0, 0.5], ["Te", "4n", 0.2685, 0.2685, 0.2437]], "relaxed_in": "r²SCAN+rVV10", "starting_structure": "a calculated one from the Alexandria database"}, "ground_state": {"method": "r²SCAN+rVV10", "program": "dft", "energy_above_hull_meV_per_atom": 10, "magnetic_order": "antiferromagnetic"}, "notes_on_the_results": {"notes": ["Every transition is moved up by 0.59 eV, which makes the least direct gap 1.93 eV, as in HSE06. The band gap in HSE06 is 1.87 eV, and without phonons nothing is absorbed between the two.", "The transition across r²SCAN+rVV10's least direct gap is weak: its Kane energy 2|p|²/m is 0.03 eV, as a mean over polarisations (0.04 across c and 0.00 along c). That is summed over the 2 transitions within about 0.03 eV of the lowest. The first transition at that point whose mean Kane energy is 1 eV or more lies 0.72 eV higher.", "Direct absorption that is under 1 per μm, but can still matter in a thick piece, begins at the least direct gap of 1.93 eV.", "Some polarisation reaches 1 per μm at 2.20 eV, and at 2.45 eV all of them do, a spread of 0.25 eV. By axis, it is first reached at 2.20 eV across c and 2.45 eV along c. In between, the strongest absorption falls back to 1.6 per μm, at 2.44 eV.", "Up to 9 eV, the mean ε₂, smoothed by 0.1 eV, has a peak of 14 at 5.6 eV.", "Light of 589 nm lies above the direct gap, so the index there is the real part of a complex one, which we haven't tested and which can change fast with the wavelength. The mean index rises by 0.2142 from 656 to 486 nm, for an Abbe number of 8.8, which doesn't count, since the crystal absorbs at or near those wavelengths.", "Sunlight (AM1.5G) offers 17.8 mA/cm² above the band gap of 1.87 eV, of which a film 500 nm thick on a mirror, with no reflection at its front, absorbs 9.7 by direct transitions. With only the radiative loss of a perfect absorber with that gap, a film's efficiency would be 13.9%.", "The remaining notes are on the crystal's structure and ground state.", "The crystal lies 10 meV per atom above another structure of this formula, one built by analogy with a form of MnIn₂Te₄, in space group I-4."]}, "run_times": {"this_property": ["HSE06 single point with band energies (14 atoms, 16 k-points, bands at 1 k-point, spin-polarised): 26 s on 16 vCPUs (AMD EPYC).", "r²SCAN+rVV10 single point with independent-particle optics (14 atoms, 96 k-points, 48-point k-mesh for the optics, 172 bands, k·p interpolation between the k-points, spin-polarised): 60 s on 16 vCPUs (AMD EPYC).", "r²SCAN+rVV10 single point with independent-particle optics (14 atoms, 96 k-points, 1 k-point for the optics, 33 empty bands, spin-polarised): 31 s on 16 vCPUs (AMD EPYC).", "Together these used 31 vCPU-minutes."]}}